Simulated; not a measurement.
{"formula": "Ag3MnCl7", "space_group": "Cm", "property": "magnetic moments under pressure", "method": {"name": "r²SCAN+U+rVV10 (U = 1.7 eV on Mn), from cells of slightly less and more volume with the shape and atoms relaxed, at 0 K", "program": "dft", "known_error": "In our tests of r²SCAN on three strongly magnetic metals, the net moment's fall with pressure was within 12% of the measured one in two of them, but three times too small in YFe₂, and in 29 crystals whose d ln m/d ln V was 1 or more, another meta-GGA found no magnetic order in half, and typically differed by a factor of two in the rest."}, "notes": ["The remaining notes are on the crystal's structure and ground state.", "r²SCAN+U+rVV10 can choose the wrong magnetic order, or give one to a crystal that really has none."], "caution": "Some of these results are doubtful; see the notes after them.", "structure": {"cell": {"a": 11.899, "b": 7.206, "c": 7.649, "beta": 125.64}, "sites": [["Ag", "2a", 0, 0, 0], ["Ag", "4b", 0.0001, 0.2975, 0.4456], ["Mn", "2a", 0.5965, 0, -0.0368], ["Cl", "2a", 0.0905, 0, 0.3858], ["Cl", "2a", 0.4764, 0, 0.1412], ["Cl", "2a", 0.706, 0, 0.7467], ["Cl", "4b", -0.0568, 0.2683, 0.7258], ["Cl", "4b", 0.2415, 0.263, 0.1798]], "relaxed_in": "r²SCAN+U+rVV10 (U = 1.7 eV on Mn)", "starting_structure": "a calculated one from the Alexandria database"}, "values": {"log_moment_slope_with_log_volume": 0.54, "hydrostatic_bulk_modulus_GPa": 25.6}, "ground_state": {"method": "r²SCAN+U+rVV10", "program": "dft", "energy_above_hull_meV_per_atom": 91, "magnetic_order": "ferromagnetic", "kind_of_order_is_decided_in_this_method": false}, "notes_on_the_results": {"notes": ["With 2% less and more volume (steps of 0.02 in ln V), and the shape and atoms relaxed, in the same magnetic order, the pressure changes by +0.55 and −0.48 GPa, which is a bulk modulus of 25.6 GPa. Each 1% of volume changes a by 0.34%, b by 0.42% and c by 0.05%, and the angles too.", "The integral of the spin density's size, which is 0.50 μB per atom, changes by −1.14% when squeezed and by +1.04% when stretched, so d ln m/d ln V is 0.54. The net moment changes by +0.018 and −0.008 μB per formula unit.", "Its elastic constants didn't settle whether the structure is mechanically stable, and these results are for it with its symmetry kept.", "The remaining notes are on the crystal's structure and ground state.", "The crystal's relaxation moved far from the starting structure.", "The crystal comes out as a metal with its U, which suits insulators: a U favours moments, and an order of charges or orbitals that would open a gap can be missed."]}, "run_times": {"this_property": ["r²SCAN+U+rVV10 relaxation in a fixed cell, 9 runs (11 atoms, 7×7×7 k-mesh, spin-polarised): from 1.8 min (5 steps) to 2.8 min (6 steps) on 16 vCPUs (Intel Xeon), summing to 19 min."]}}